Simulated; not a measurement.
{"formula": "NaClO4", "space_group": "Pnma", "property": "large polarons", "method": {"name": "r²SCAN, by Fröhlich's model and Feynman's solution of it, from the band masses, the Born charges and the vibrations at Γ", "program": "dft", "known_error": "In our tests on six simple semiconductors and halides, the electrons' coupling lay within 20% of the value that follows from measurements in five (listed by Devreese, arXiv:cond-mat/0004497) and was half of it in CuCl (whose measured phonon we took from memory), and holes, edges of d or f bands and compounds of Pb, Bi or Po weren't tested."}, "notes": ["Masses are in electron masses, at the polar phonons' energy from each band edge, and α is the Fröhlich coupling. The model leaves out short-range forces, which can trap a carrier whatever its α.", "The remaining notes are on the crystal's structure and ground state.", "A real form can lie above another if it is made at high pressure or temperature. DFT can also misrank two forms, as r²SCAN puts rutile above anatase, and hcp Co above bcc.", "The gap in r²SCAN is typically 20 to 30% too narrow, by our tests."], "caution": "Some of these results are doubtful; see the notes after them.", "structure": {"cell": {"a": 7.759, "b": 5.467, "c": 7.193}, "sites": [["Na", "4c", 0.2064, 0.25, 0.2074], ["Cl", "4c", 0.0448, 0.25, 0.6765], ["O", "4c", 0.1945, 0.25, 0.5567], ["O", "4c", 0.3888, 0.25, 0.9319], ["O", "8d", 0.0486, 0.0329, 0.7931]], "relaxed_in": "r²SCAN", "starting_structure": "a calculated one from the Materials Project"}, "values": {"electron_frohlich_coupling": null, "electron_polaron_binding_meV": null, "electron_polaron_mass_m_e": null, "hole_frohlich_coupling": null, "hole_polaron_binding_meV": null, "hole_polaron_mass_m_e": null, "mean_longitudinal_polar_phonon_meV": null}, "ground_state": {"method": "r²SCAN", "program": "dft", "energy_above_hull_meV_per_atom": 83, "magnetic_order": "none"}, "notes_on_the_results": {"notes": ["A vibration at Γ is imaginary, at 36i cm⁻¹, so the crystal would distort. That vibration's kinetic energy is 75% O and 25% Na.", "ε∞ is 2.20. What follows is for the undistorted crystal, and leaves out any vibration that stays imaginary with the long wave's own field. By the others, 1/ε∞ − 1/ε₀, as a mean over directions, is 0.301. The longitudinal polar modes that screen most lie between 17 and 148 meV. One mean stands for them only roughly. Of all this, only ε∞ counts as a value.", "Electrons, at Γ: the conductivity mass is 0.59, and α uses ⟨√m⟩² = 0.59. Summed over the polar modes, α is 4.92, and with a mean phonon of 35 meV the length √(ħ/2mω) is 13.5 Å. The polaron is bound by 186 meV, and its mass is 2.3. None of these numbers for the electrons counts as a value, since the crystal would distort.", "Holes, at Γ: the conductivity mass is 6.8, and α uses ⟨√m⟩² = 7.6. Summed over the polar modes, α is 17.41, and with a mean phonon of 35 meV the length √(ħ/2mω) is 3.8 Å. The polaron is bound by 1240 meV, and its mass is 23000. With the band's anisotropy, the coupling is taken to add to the polaron's mass as α = 20.93 would in a round band. By direction and band, the masses run from about 3.4 to 15 or more, so one mass stands for them only roughly. The polaron's binding and mass are unsure, since so strongly coupled a carrier may well trap itself and hop, which a large polaron's model doesn't describe. None of these numbers for the holes counts as a value, since the crystal would distort.", "The remaining notes are on the crystal's structure and ground state.", "Another structure of this formula, a measured one (COD 8103733) in space group Cmcm, lies 17 meV per atom below the crystal."]}, "run_times": {"this_property": ["r²SCAN DFPT Γ-point phonons, permittivity and Born charges with their ground state (24 atoms, 36 k-points, further k-points of its own for the field's response): 51 s on 16 vCPUs (Intel Xeon).", "r²SCAN single point with band energies (24 atoms, 36 k-points, bands at 56 k-points): 14 s on 16 vCPUs (Intel Xeon).", "r²SCAN single point with band energies, 2 runs (24 atoms, 36 k-points): 12 s (bands at 6 k-points) and 13 s (bands at 10 k-points) on 4 vCPUs (Intel Xeon).", "Together these used 19 vCPU-minutes."]}}